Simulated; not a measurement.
{"formula": "YSc4Cu5", "space_group": "P4/mmm", "property": "optical response and colour of a metal", "method": {"name": "r²SCAN", "program": "dft", "known_error": "In our tests on 21 metals, its reflectance near 633 nm missed the measured one by 4 percentage points in the median, but by 19 to 28 in copper, TiN and AuAl₂, and in an earlier test by 38 in VN."}, "notes": ["The spectrum is that of independent particles, without local fields or spin–orbit coupling. The free electrons' damping isn't calculated, but taken as 0.1 eV. The transitions between bands are smeared by 0.1 eV, and their lifetimes, which would smooth peaks and dips, are left out.", "A reflectance is a flat surface's at normal incidence, and the colour is that of its mirror reflection in daylight. They and ε are means over polarisations. The film is free-standing and has that mean ε, and the sunlight is AM1.5G. The sphere is far smaller than the wavelength, and a value for a range is a mean over photon energy. The dip is the lowest clear local minimum from 390 to 750 nm, and its place is only rough.", "r²SCAN puts the filled d bands of Cu too high, so any transitions from them begin too low, in a true metal by some tenths of an eV.", "The lowest plasmon is taken as the first energy at which ε₁ rises through zero with an ε₂ under 2, or under 5 if that zero is sharp. The strongest peak of energy loss can lie far higher. Over 8 eV ε₁ often grazes zero, so the plasmon can be many eV wide, and another zero could have counted. Its energy hasn't been tested against measurement."], "values": {"unscreened_plasma_energy_of_free_electrons_eV": 4.81, "least_unscreened_plasma_energy_over_polarisations_eV": 3.54, "polarisation_of_plasmon_and_onset": "across c", "lowest_plasmon_eV": 12.74, "interband_onset_eV": null, "reflectance_percent": {"450 nm": 30, "550 nm": 41, "633 nm": 46, "650 nm": 47}, "permittivity_at_633_nm": {"ε1": -2.3, "ε2": 7.6}, "dip_in_reflectance": {"wavelength_nm": 450, "reflectance_percent": 30}, "interband_ε2": {"0.5 eV": 77, "0.75 eV": 47, "1 eV": 16, "1.25 eV": 8.1, "1.5 eV": 6.6, "2 eV": 7.5, "3 eV": 7.4, "5 eV": 8.0}, "plasmonic_quality_−ε1/ε2_at_633_nm": 0.31, "colour_CIELAB": {"L*": 70, "a*": 3, "b*": 13, "C*": 13}, "sunlight_absorbed_by_an_opaque_piece_percent": 39, "daylight_through_a_10_nm_film_percent": 50, "width_of_hyperbolic_range_eV": 0.0, "absorption_of_a_small_sphere_in_water_um2_per_um3": {"400 to 700 nm": 27, "700 to 1350 nm": 8.4}, "mean_interband_ε2_from_800_to_2500_nm": 27}, "structure": {"cell": {"a": 3.283, "c": 16.383}, "sites": [["Y", "1a", 0, 0, 0], ["Sc", "2g", 0, 0, 0.2078], ["Sc", "2g", 0, 0, 0.4027], ["Cu", "1d", 0.5, 0.5, 0.5], ["Cu", "2h", 0.5, 0.5, 0.1165], ["Cu", "2h", 0.5, 0.5, 0.3039]], "relaxed_in": "r²SCAN", "starting_structure": "a calculated one from the Alexandria database"}, "ground_state": {"method": "r²SCAN", "program": "dft", "energy_above_hull_meV_per_atom": 12, "magnetic_order": "none"}, "notes_on_the_results": {"notes": ["The free electrons' plasma energy is 4.81 eV (5.3 across c and 3.5 along c). The plasmon is given for light polarised across c, where the crystal conducts best. That polarisation's ε₁ first rises through zero at 2.41 eV, but with an ε₂ of 6.8 that is too damped to count as a plasmon. The lowest zero that is sharp, or has little loss, is the plasmon at 12.74 eV.", "Up to 8 eV, the mean ε₂ of the transitions between bands has local peaks of 11 at 3.8 eV and 9.8 at 5.4 eV. For light polarised across c, the ε₂ of the transitions between bands is already over 1 at 0.3 eV, the lowest energy that is looked at, so no onset is given. A clear window, in which it stays under 1 just above the plasmon, is looked for only where the plasmon lies under 5 eV.", "At 633 nm, depending on the polarisation, it reflects 45% across c and 47% along c, a contrast of 3 points by the unrounded values.", "Between 0.5 and 5 eV, a small sphere of it in water absorbs with its most prominent peak at 2.30 eV, where its cross-section for each volume is 31 μm² per μm³ and ε is −1.1 + 6.3i for the polarisation that absorbs most. By 5 eV that cross-section has risen further, to 51. The sphere's plasmon needs ε₁ near −3.5 and a small ε₂.", "From 4.55 eV to 4.78 eV, ε₁ is negative for one polarisation and positive for another, and that is the widest of several such stretches. But to count as hyperbolic it has to be larger in size than ε₂ in both, and no such range is 0.05 eV wide. Within that stretch it comes nearest at 4.66 eV, where ε is 0.70 + 8.5i across c and −0.65 + 7.8i along c."]}, "run_times": {"this_property": ["r²SCAN single point with independent-particle optics (10 atoms, 507 k-points, 157 bands, k·p interpolation between the k-points): 2.2 min on 4 vCPUs (AMD EPYC)."]}}